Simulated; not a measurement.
{"formula": "PtSi3As2", "space_group": "P1", "property": "spin–orbit splittings at the band edges", "method": {"name": "r²SCAN with spin–orbit coupling", "program": "dft", "known_error": "In our tests on 11 semiconductors with no atom heavier than tellurium, r²SCAN's split-off energies were typically 5% under the measured ones (in Carrier and Wei, arXiv:cond-mat/0403409), while its gaps are usually too narrow, and its spin splittings have had only one test against measurement (Sakano et al., arXiv:1205.3005)."}, "notes": ["The bands, and so the gap, were made self-consistent with spin–orbit coupling, with no atom moved.", "Coordinates of k are in the reciprocal axes of the conventional cell."], "values": {"r²SCAN_gap_without_the_coupling_eV": 0.51, "r²SCAN_gap_with_the_coupling_eV": 0.5, "valence_top_at": "near k = (0.39, −0.62, 0.21)", "conduction_bottom_at": "near k = (0.01, 0.01, 0)", "valence_spin_splitting_meV": 26, "conduction_spin_splitting_meV": 3, "conduction_spin_splitting_coefficient_α_eV_Å": 0.18}, "structure": {"cell": {"a": 4.981, "b": 5.672, "c": 8.334, "alpha": 91.86, "beta": 93.25, "gamma": 108.06}, "sites": [["Pt", "1a", 0, 0, 0], ["Pt", "1a", 0.1417, 0.277, 0.428], ["Si", "1a", 0.1945, 0.7468, 0.8361], ["Si", "1a", 0.3239, 0.0518, 0.2341], ["Si", "1a", 0.4845, 0.312, 0.6563], ["Si", "1a", 0.7251, 0.6182, 0.102], ["Si", "1a", 0.8125, 0.2491, 0.1872], ["Si", "1a", 0.8188, 0.9044, 0.5021], ["As", "1a", 0.3373, 0.4081, 0.9124], ["As", "1a", 0.4394, 0.6853, 0.3144], ["As", "1a", 0.6402, 0.9866, 0.7515], ["As", "1a", 0.9402, 0.5613, 0.5942]], "relaxed_in": "r²SCAN", "starting_structure": "a calculated one from the Alexandria database"}, "ground_state": {"method": "r²SCAN", "program": "dft", "energy_above_hull_meV_per_atom": 0, "magnetic_order": "none"}, "notes_on_the_results": {"notes": ["Without the coupling, neither edge is a threefold level that lies clear of the other bands, so no split-off energy is given.", "Spins at the valence edge: the band's two branches lie 26 meV apart, with their spins roughly along [1 3 −2]. The edge is a valley away from the k-points at which time reversal makes them meet, so it has no linear coefficient. Of such points the band comes nearest to the edge at the zone-boundary point k = (0.5, −0.5, 0), 111 meV lower, near which its branches part by 2αk, with α of 0.26 eV Å roughly along [3 1 1], 0.09 roughly along [1 2 −1], and next to nothing at right angles to both.", "Spins at the conduction edge: the band's two branches lie 3.1 meV apart. The edge lies 0.021 Å⁻¹ from Γ, where time reversal makes them meet, and under 1 meV lower than the band there. Near Γ they part by 2αk, with a linear coefficient α of 0.18 eV Å roughly along [3 0 −2], 0.08 roughly along [1 −3 1], and next to nothing at right angles to both. The edge's offset is partly in a direction with less splitting, and parts the levels only as 0.008 Å⁻¹ would at the largest α. The spins mix Rashba's pattern with Dresselhaus's. Their component along any one axis makes up at most 84% of their squared length, with each direction of k weighted by its splitting squared. Rashba's pattern makes up 38% of the spins' squared length, with the same weights.", "The remaining notes are on the crystal's structure and ground state.", "At its size, the gap in r²SCAN is typically 20 to 40% too narrow, by our tests, and can be under half the real one."]}, "run_times": {"this_property": ["r²SCAN+SOC single point with band energies (12 atoms, 80 k-points, with a search for the band edges over many further k-points): 66 s on 16 vCPUs (AMD EPYC)."]}}